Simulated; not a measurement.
{"formula": "YSc5Zn4", "space_group": "P4/mmm", "property": "Bader charges", "method": {"name": "r²SCAN, with Bader's analysis of the density", "program": "our DFT code", "known_error": "In our tests on over 100 crystals, our DFT code's and VASP's mean charges of an element differed by 0.01 e in the median, and by about 0.3 e at most, in perchlorates, where our DFT code's match a calculation with all the electrons."}, "notes": ["Sites are numbered by element in the order of the structure's list, and are given only where an element's atoms differ by 0.05 e or more.", "A Bader charge is not an oxidation state: in a salt it's usually smaller, and in an alloy it also counts how the atoms share the space.", "Our own script averages the atoms' charges, and gives any maximum of the density on a bond between two like atoms of a non-metal or metalloid to those atoms.", "Electrons between the atoms, as in an electride, count as an atom's unless the density has a maximum there."], "values": {"mean_charges_e": {"Y": 0.49, "Sc": 1.14, "Zn": -1.54}, "charges_of_unlike_sites_e": {"Sc1": 1.46, "Sc2": 0.67, "Sc3": 1.44, "Zn1": -1.62, "Zn2": -1.47}, "mean_basin_volumes_Å3": {"Y": 26.3, "Sc": 15.5, "Zn": 25.7}}, "structure": {"cell": {"a": 3.334, "c": 18.553}, "sites": [["Y", "1a", 0, 0, 0], ["Sc", "1d", 0.5, 0.5, 0.5], ["Sc", "2h", 0.5, 0.5, 0.141], ["Sc", "2h", 0.5, 0.5, 0.3207], ["Zn", "2g", 0, 0, 0.2314], ["Zn", "2g", 0, 0, 0.4089]], "relaxed_in": "r²SCAN", "starting_structure": "a calculated one from the Alexandria database"}, "ground_state": {"method": "r²SCAN", "program": "our DFT code", "energy_above_hull_meV_per_atom": 35, "magnetic_order": "none"}, "run_times": {"this_property": ["Our DFT code, r²SCAN single point with Bader charges (10 atoms, 484 k-points): 25 s on 4 vCPUs (AMD EPYC)."]}}